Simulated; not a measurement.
{"formula": "LaY2In2", "space_group": "Cmcm", "property": "orbital make-up of the electronic states", "method": {"name": "r²SCAN, with Löwdin's projections of the states", "program": "our DFT code", "known_error": "In our tests on 61 crystals, our DFT code and VASP agreed within 0.05 eV on a centre and 1 point on a share nine times in ten, but another choice of orbitals often changes a share by 10 to 60% of itself, and typically moves a centre by 0.1 eV, or by 0.3 for an early metal's d and 0.7 for a metal's p."}, "notes": ["Our DFT code projects the states on free atoms' orbitals, made orthogonal by Löwdin's method, and our own script averages over energy, so counts and shares are approximate.", "A shell's centre is the mean energy of the middle 80% of its filled states, over all its element's atoms, and its marks are the means around their 10% and 90% points. Its count includes its share of the bonds, so a formally empty shell has one too.", "Energies are from the Fermi level, and states are counted down to −12 eV, or −17 for La 5d, Y 4d, In 5s and In 5p. A shell may have gaps between its marks, so its centre is a mean and needn't be a level. Weight in a distant band can pull a mark far out, and the centre too.", "Densities of states are of both spins, and are converged to about 5%, except beside narrow peaks and in dips. Those at the Fermi level are averaged over about 0.1 eV, so beside a steep edge they take in its tail.", "The rest of the states lies in shells that aren't named, such as most elements' outer s, or in no orbital, as between the atoms. Most metals' empty p shells aren't projected on, so their neighbours' counts and shares take in part of that weight.", "The d shells of La and Y are wide enough to take in part of the neighbours' states, so their weight in the filled states and at the Fermi level can be too high.", "The f shell of La is empty in the free atom, so its count is mixed in from other states, and its weight in the filled states and at the Fermi level depends much on the projection.", "These states are calculated without spin–orbit coupling, which would split In 5p."], "values": {"filled_shells": {"La 5d": {"electrons_per_atom": 2.2, "centre_eV": -1.5, "lower_mark_eV": -4.9, "upper_mark_eV": -0.2}, "La 4f": {"electrons_per_atom": 0.1, "centre_eV": -0.9, "lower_mark_eV": -3.0, "upper_mark_eV": -0.1}, "Y 4d": {"electrons_per_atom": 2.0, "centre_eV": -1.31, "lower_mark_eV": -4.5, "upper_mark_eV": -0.2}, "In 5s": {"electrons_per_atom": 1.2, "centre_eV": -5.55, "lower_mark_eV": -6.7, "upper_mark_eV": -3.2}, "In 5p": {"electrons_per_atom": 2.2, "centre_eV": -1.74, "lower_mark_eV": -4.2, "upper_mark_eV": -0.4}}, "states_at_the_fermi_level_per_eV_per_atom": 0.94, "mean_states_per_eV_per_atom_in_ranges_from_the_fermi_level": {"−1.5 to 0 eV": 0.83, "−0.3 to 0 eV": 1.04, "0 to 0.3 eV": 0.57, "0 to 1.5 eV": 1.11}, "shares_at_the_fermi_level_percent": {"Y 4d": 43, "La 5d": 26, "In 5p": 18, "La 4f": 2, "In 5s": 2, "the rest": 8}, "states_at_the_fermi_level_per_eV_per_atom_of_its_element": {"La 5d": 1.24, "La 4f": 0.1, "Y 4d": 1.02, "In 5s": 0.045, "In 5p": 0.43}}, "structure": {"cell": {"a": 3.855, "b": 28.154, "c": 5.474}, "sites": [["La", "4c", 0, 0.1441, 0.25], ["Y", "4c", 0, 0.7631, 0.25], ["Y", "4c", 0, 0.9488, 0.25], ["In", "4c", 0, 0.3531, 0.25], ["In", "4c", 0, 0.5428, 0.25]], "relaxed_in": "r²SCAN", "starting_structure": "a calculated one from the Alexandria database"}, "ground_state": {"method": "r²SCAN", "program": "our DFT code", "energy_above_hull_meV_per_atom": 108, "magnetic_order": "none"}, "notes_on_the_results": {"notes": ["Within 1.5 eV of the Fermi level the density of states, per eV and atom and averaged over about 0.1 eV, is highest (1.76) at +1.30 eV. Within 1.5 eV of the Fermi level it is lowest (0.37) at +0.25 eV."]}, "run_times": {"this_property": ["Our DFT code, r²SCAN single point with density of states (10 atoms, 567 k-points, 3,468-point k-mesh for the density of states): 68 s on 16 vCPUs (AMD EPYC)."]}}